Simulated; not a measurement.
{"formula": "Ba2Mg3Ge4", "space_group": "C2/m", "property": "relaxed structure and formation energy", "method": {"name": "r²SCAN", "program": "dft", "known_error": "On alloys and other crystals with few anions or none in our tests, it missed measured formation enthalpies by 0.05 eV per atom and volumes by 1.5% on average. Its competing phases and elements may have used any of our builds. Put on one zero, their energies agreed within 0.13 meV per atom in nine of ten, but about one magnetic run in fifty ended in another state."}, "notes": ["A learned potential took the relaxation's first steps, and DFT finished it. No distortion of lower symmetry was looked for, except any that an order of spins or orbitals brings, so the crystal may be unstable against one.", "The hull is built from a list of measured and predicted phases of these elements, in the same method. Most of those were relaxed by a learned potential and then loosely by DFT, which in a few left the potential's cell as it was.", "The states at the Fermi level are averaged over about 0.1 eV.", "A label such as Ba1 counts that element's sites, in the structure's order.", "The formation energy is relative to bcc Ba, hcp Mg and diamond Ge.", "Our list of phases has no other structure of this formula, so none was compared."], "structure": {"cell": {"a": 12.428, "b": 4.639, "c": 15.87, "beta": 94.16}, "sites": [["Ba", "4i", 0.0582, 0, 0.3678], ["Ba", "4i", 0.1555, 0, 0.0925], ["Mg", "4i", 0.1066, 0, 0.8438], ["Mg", "4i", 0.2204, 0, 0.5687], ["Mg", "4i", 0.3344, 0, 0.2974], ["Ge", "4i", 0.278, 0, 0.7444], ["Ge", "4i", 0.3957, 0, 0.4699], ["Ge", "4i", 0.4313, 0, 0.0555], ["Ge", "4i", 0.4825, 0, 0.7914]], "relaxed_in": "r²SCAN", "before_relaxation": {"source": "a guess, made by putting other elements into another crystal's structure, and relaxing or resizing it with learned potentials", "space_group": "C2/m", "cell": {"a": 12.349, "b": 4.655, "c": 15.877, "beta": 94.72}, "sites": [["Ba", "4i", 0.058, 0, 0.3671], ["Ba", "4i", 0.1551, 0, 0.0924], ["Mg", "4i", 0.1053, 0, 0.8445], ["Mg", "4i", 0.2206, 0, 0.5692], ["Mg", "4i", 0.3348, 0, 0.2975], ["Ge", "4i", 0.2771, 0, 0.7456], ["Ge", "4i", 0.3959, 0, 0.4697], ["Ge", "4i", 0.4309, 0, 0.0562], ["Ge", "4i", 0.4828, 0, 0.7915]]}}, "values": {"formation_energy_eV_per_atom": -0.562, "energy_above_hull_meV_per_atom": 7, "cohesive_energy_eV_per_atom": 3.31, "band_gap_eV": 0.0, "states_at_fermi_level_per_eV_per_atom": 0.29, "unenhanced_sommerfeld_coefficient_mJ_per_K2_per_mol_of_atoms": 0.69, "density_g_per_cm3": 4.64, "volume_Å3_per_atom": 25.35, "magnetic_order": "none", "dimensions_of_bonding": 3, "is_polar": false, "nearest_neighbours_Å": {"Ge–Ge": 2.54, "Mg–Ge": 2.74, "Ba–Ge": 3.42}, "neighbours": {"Ba1": "8 Ge at 3.44 to 3.64 Å and 8 Mg at 3.65 to 3.80 Å", "Ba2": "9 Ge at 3.42 to 3.64 Å and 5 Mg at 3.48 to 3.95 Å", "Mg1": "5 Ge (1 at 2.74 and 4 at 2.87 Å), 2 Mg at 3.34 Å and 5 Ba at 3.48 to 3.95 Å", "Mg2 and Mg3": "4 Ge at 2.76 to 2.83 Å, 4 Mg at 3.25 to 3.34 Å and 4 Ba at 3.65 to 3.80 Å", "Ge1 and Ge2": "1 Ge at 2.60 to 2.70 Å, 4 Mg at 2.74 to 2.83 Å and 4 Ba at 3.48 to 3.64 Å", "Ge3": "2 Ge at 2.54 and 2.58 Å (113° apart), 2 Mg at 2.87 Å and 5 Ba (2 at 3.42, 1 at 3.52 and 2 at 3.64 Å)", "Ge4": "2 Ge at 2.58 and 2.60 Å, 3 Mg (1 at 2.76 and 2 at 2.87 Å) and 4 Ba (2 at 3.44 and 2 at 3.49 Å)"}, "lowest_mixture_of_other_formulas": [{"formula": "BaMg2Ge2", "space_group": "I4/mmm", "share_of_atoms": 0.833, "formation_energy_eV_per_atom": -0.556, "structure_is_from": "the Materials Project"}, {"formula": "BaGe2", "space_group": "Pnma", "share_of_atoms": 0.167, "formation_energy_eV_per_atom": -0.631, "structure_is_from": "the Materials Project"}], "energy_above_that_mixture_meV_per_atom": 7}, "notes_on_the_results": {"notes": ["The relaxed crystal is itself among the listed phases, one built by analogy with a form of Ba₂Mg₃Si₄.", "No moments survive from a start with parallel spins.", "It has no gap, as the valence and conduction bands overlap, by at least 0.48 eV."]}, "run_times": {"relaxation_and_ground_state": ["The learned potential PET-MAD, first guess at the structure, which DFT may not use (18 atoms): 15 s on 4 vCPUs (AMD EPYC).", "r²SCAN single point (18 atoms, 24 k-points, spin-polarised): 25 s on 4 vCPUs (AMD EPYC).", "r²SCAN single point, 3 runs (18 atoms): from 12 s (96 k-points, light settings) to 18 s (240 k-points) on 16 vCPUs (AMD EPYC), summing to 43 s.", "r²SCAN relaxation (18 atoms, 96 k-points, 6 steps): 23 s on 16 vCPUs (AMD EPYC).", "r²SCAN single point with band energies, 3 runs (18 atoms, 120 k-points): from 15 s (bands at 15 k-points) to 37 s (bands at 152 k-points) on 16 vCPUs (AMD EPYC), summing to 70 s.", "Together these used 39 vCPU-minutes."]}}